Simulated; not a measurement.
{"formula": "CaO", "space_group": "Fm-3m", "property": "spin–orbit splittings at the band edges", "method": {"name": "r²SCAN with spin–orbit coupling", "program": "dft", "known_error": "In our tests on 11 semiconductors with no atom heavier than tellurium, r²SCAN's split-off energies were typically 5% under the measured ones (in Carrier and Wei, arXiv:cond-mat/0403409), while its gaps are usually too narrow, and its spin splittings have had only one test against measurement (Sakano et al., arXiv:1205.3005)."}, "notes": ["The bands, and so the gap, were made self-consistent with spin–orbit coupling, with no atom moved.", "The crystal has an inversion, which with time reversal keeps every level twofold, so no band's spins are split.", "The remaining notes are on the crystal's structure and ground state.", "The gap in r²SCAN is typically 20 to 30% too narrow, by our tests."], "structure": {"cell": {"a": 4.795}, "sites": [["Ca", "4a", 0, 0, 0], ["O", "4b", 0.5, 0.5, 0.5]], "relaxed_in": "r²SCAN", "starting_structure": "a measured one from the Crystallography Open Database"}, "values": {"r²SCAN_gap_without_the_coupling_eV": 4.2, "r²SCAN_gap_with_the_coupling_eV": 4.19, "valence_top_at": "Γ", "conduction_bottom_at": "X", "valence_split_off_energy_eV": 0.04, "valence_spin_splitting_meV": 0, "valence_spin_splitting_coefficient_α_eV_Å": 0, "conduction_spin_splitting_meV": 0, "conduction_spin_splitting_coefficient_α_eV_Å": 0}, "measured": ["The measured band gap is 7 eV, at an unstated temperature, taken here to be of the form with space group Fm-3m (quoted by Jana and Śmiga, arXiv:2611.38481, 2026).", "A measured gap includes the effects of vibrations and of spin–orbit coupling, which usually narrow it, and an optical one is lower again by the exciton's binding. Where the gap is indirect, a value that isn't said to be direct or indirect may be the lowest direct gap.", "Measured: band gap 7.0 eV (NaCl type, approximate value).", "Measured: band gap 6.9 eV (direct, from optical data).", "Measured: band gap 7.09 eV (rock-salt)."], "ground_state": {"method": "r²SCAN", "program": "dft", "energy_above_hull_meV_per_atom": 0, "magnetic_order": "none"}, "notes_on_the_results": {"notes": ["Without the coupling, the valence edge at Γ is a threefold level. With it, the edge there is fourfold, counting spins, and a twofold level lies 40 meV lower, which is the split-off energy.", "Without the coupling, the conduction edge isn't a threefold level that lies clear of the other bands, so it gets no split-off energy."]}, "run_times": {"this_property": ["r²SCAN+SOC single point with band energies (2 atoms, 7×7×7 k-mesh, with a search for the band edges): 3 s on 4 vCPUs (Intel Xeon)."]}}